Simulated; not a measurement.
{"step": "CCN* → C2* + N*", "face": "IrSi(011)", "about": "Part of a survey of atoms and small clusters of C, B, Si and P, some with N or O, which a precursor or co-reactant might leave in the thermal atomic layer deposition of IrSi on itself. The slab was cut from the crystal at rev-vdW-DF2's lattice (a = 5.556, b = 3.295, c = 6.265 Å), and is 7.4 Å thick, with its lowest 50% of atoms held and Si outermost. In rev-vdW-DF2 it had the lowest surface energy, by only 1 to 3%, of 38 endings of 9 low-index faces that aren't polar, each in its smallest cell, at chemical potentials midway between those of the film's equilibria with its two neighbouring solids. In rev-vdW-DF2's tests of this slab with Cl, CO and an adatom, a finer k-mesh than the energies' moved an energy of adsorption by up to 0.03 eV (1.6%), and more held layers by 0.07 eV (4.1%), where the percentages are of those energies' mean size.", "method": "Plane-wave PAW DFT in our DFT code. rev-vdW-DF2 made the structures and vibrations, from starts that learned potentials proposed, and r²SCAN+rVV10, optB88-vdW and RPBE are single points on those structures. optB88-vdW is close kin to rev-vdW-DF2, so their agreement shows little, and RPBE has no dispersion, so it binds large fragments too weakly. A star marks what is adsorbed. Each fragment is alone in its cell on a clean face, where a film that grows is crowded and rough. Energies are electronic, with no zero-point energy unless they say so. The slab is Ir48Si48, with its lowest 48 atoms held, in a cell of 1.57 nm² by 22.5 Å, with a dipole correction. Its k-mesh is 2×2 shifted for structures and 2×2 shifted for energies, which are extrapolated from a Gaussian smearing of 0.2 eV. Each energy had a search for lower electronic states. rev-vdW-DF2's also tested for a magnet, and the other methods have spin only where it found one. Wavenumbers are with the slab held still, so by the reduced mass the stretch of a bond to one of its atoms is too low, by up to about half where that atom is much the lighter. Reactants and products are each at their lowest found, and apart, from runs that aren't among those timed here. Atoms count as bonded within 1.22 times the sum of their covalent radii plus 0.1 Å, and hollows of different stacking aren't told apart.", "search": "The learned potential PET-MAD began 18 scans and 40 guesses with the bonds half made, and refined the lowest, which it also tried at 24 other places. Another learned potential climbed from 32 copies of the lowest tops. DFT tried 3 of the lowest paths, and a lower one may exist. Moves between sites and conformers are taken to be faster than the step. One calculator jumped between all these structures, which is the likely cause of any warning on its trajectory's energy.", "known_errors": ["Against 15 barriers of small molecules on Ru, Rh, Ir and NiAl, derived from measurements (three are those of functionals that match molecular beams, one of them RPBE), the mean absolute error was 0.41 eV (46% of the mean size) in rev-vdW-DF2, 0.50 (55%) in r²SCAN+rVV10, 0.35 (39%) in optB88-vdW and 0.16 (18%) in RPBE. On average rev-vdW-DF2 put the 7 from the gas 0.56 eV (77%) too low, the 5 splittings on the surface 0.29 eV (31%) too low and the 3 recombinations 0.28 eV (22%) too high. In rev-vdW-DF2, 29 differences between them of over 0.2 eV (0.87 on average) were 58% off, and 86% had the right sign. So rev-vdW-DF2 missed our pass mark (0.2 eV and 25%, with differences under 50% off and 85% right in sign). RPBE met it. Trends between faces are barely tested. No measured case had a halogen, a precursor or a large ligand, or was on Mo or a silicide.", "No measured case had B, Si, P, a bare cluster or a C–C scission, and the error in an energy of formation grows with each atom.", "A random 162 steps were searched again on PET-MAD alone, about three times as hard and from another seed. In rev-vdW-DF2 its top was over 0.1 eV lower (about 14% of a typical barrier) in 24, and that much higher in 11. Only 10 of the lower ones were converged saddles that lead to the products, and those were at most 0.5 eV lower.", "As a test of the program alone, VASP made r²SCAN+rVV10 single points on the same structures for 1099 steps of smaller fragments without spin. Its barriers differed from our DFT code's by a mean 0.004 eV (0.6% of their mean size), and by at most 0.03."], "outcome": "The top is a saddle that was converged on DFT's forces, with a negative curvature along its mode. DFT relaxations from its two sides gave the structures before and after it. Those could stop at 0.05 eV/Å, so either may be a shelf and no true minimum.", "top_above_the_reactants_eV": {"rev-vdW-DF2": 2.81, "r²SCAN+rVV10": 3.16, "optB88-vdW": 2.72, "RPBE": 2.82, "range": "0.44 eV, 15% of their mean size (0.44 eV without RPBE)"}, "reaction_energy_eV": {"rev-vdW-DF2": 1.38, "r²SCAN+rVV10": 1.47, "optB88-vdW": 1.29, "RPBE": 1.43, "range": "0.18 eV, 13% of their mean size (0.18 eV without RPBE)", "signs": "agree"}, "rates": {"about": "By transition-state theory, at kT/h over the highest in free energy of the top and the two sides, with no tunnelling, diffusion or count of equivalent paths. Where two fragments meet, a constant is per site, and is to be multiplied by both coverages. The adsorbate's atoms vibrate harmonically on a rigid slab, with imaginary modes and those under 50 cm⁻¹ raised to that, which understates the entropy of what is loosely bound.", "°C": [200, 300, 400], "forward": {"rev-vdW-DF2_zero_point_change_to_the_top_eV": -0.06, "rev-vdW-DF2_prefactor_over_the_top_at_300_°C_per_s": "5.5e+12", "log10_rate_constant_per_s": {"rev-vdW-DF2": [-16.6, -11.4, -7.8], "r²SCAN+rVV10": [-20.3, -14.5, -10.4], "optB88-vdW": [-15.6, -10.7, -7.1], "RPBE": [-16.6, -11.5, -7.8], "range": [4.7, 3.8, 3.3], "range_without_RPBE": [4.7, 3.8, 3.3]}}, "backward": {"rev-vdW-DF2_zero_point_change_to_the_top_eV": -0.04, "rev-vdW-DF2_prefactor_over_the_top_at_300_°C_per_s": "8.3e+12", "log10_rate_constant_per_s": {"rev-vdW-DF2": [-2.0, 0.6, 2.5], "r²SCAN+rVV10": [-4.8, -1.6, 0.6], "optB88-vdW": [-2.0, 0.6, 2.5], "RPBE": [-1.5, 1.1, 2.9], "range": [3.3, 2.7, 2.3], "range_without_RPBE": [2.8, 2.2, 1.9]}}}, "in_rev-vdW-DF2": {"apart": {"CCN*": "C to 2 Ir and 1 Si; N to 1 Si", "C2*": "C to 2 Ir; C to 1 Ir and 1 Si", "N*": "N to 2 Ir and 1 Si"}, "along_the_path": {"before": {"eV_against_the_top_on_the_structures_mesh": -1.39, "parting_C2–N3_Å": 1.35, "bonded": "C to 2 Ir; C to 1 Si; N to 2 Ir"}, "top": {"eV_against_the_top_on_the_structures_mesh": 0.0, "parting_C2–N3_Å": 2.06, "bonded": "C to 2 Ir; C to 1 Si; N to 2 Ir"}, "after": {"eV_against_the_top_on_the_structures_mesh": -0.57, "parting_C2–N3_Å": 3.16, "bonded": "C to 2 Ir; C to 1 Ir and 1 Si; N to 2 Ir"}}, "at_the_top": {"bonds_to_the_slab_Å": {"C1–Ir(s)": [1.96, 2.17], "C2–Si(s)": [1.86], "N3–Ir(s)": [1.93, 1.97]}, "own_bonds_Å": {"C1–C2": 1.31}, "bader_charge_e": -1.53, "bader_charges_e": {"C1": -0.31, "C2": -0.63, "N3": -0.59}, "work_function_eV": {"clean": 4.95, "with_it": 5.06}, "d_band_centre_of_the_bonded_atoms_when_clean_eV": -2.11, "largest_move_of_a_slab_atom_Å": 0.48, "wavenumbers_cm-1": "454i 219 345 381 430 452 570 601 1558", "structure_Å": "C1 0.00 0.00 0.92; C2 -1.23 -0.22 1.30; N3 -1.45 -2.22 0.88; Ir(s) -0.61 1.23 -0.75; Ir(s) 1.47 -0.56 -0.25; Si(s) -2.70 0.18 0.22; Ir(s) -0.21 -3.10 -0.36; Ir(s) -2.77 -2.25 -0.53"}}, "run_times": ["a search for a fragment's poses with the learned potential PET-MAD (99 atoms): 469 s on 16 vCPUs (AMD EPYC).", "a search for a step's saddles with the learned potential PET-MAD (99 atoms): 768 s on 16 vCPUs (AMD EPYC).", "rev-vdW-DF2 search for a saddle and its ends in our DFT code, with the learned potential PET-MAD choosing the steps (99 atoms): 2,640 s on 16 vCPUs (Intel Xeon).", "rev-vdW-DF2 relaxation of a slab in our DFT code (96 atoms): 55 s on 16 vCPUs (AMD EPYC).", "rev-vdW-DF2 single point on a slab in our DFT code, with a search for lower electronic states, 3 runs (96 to 99 atoms): 24 to 402 s each on 16 vCPUs (AMD EPYC).", "r²SCAN+rVV10 single point on a slab in our DFT code, with a search for lower electronic states, 2 runs (96 to 99 atoms): 126 to 301 s each on 16 vCPUs (AMD EPYC, Intel Xeon).", "optB88-vdW single point on a slab in our DFT code, with a search for lower electronic states, 2 runs (96 to 99 atoms): 24 to 46 s each on 16 vCPUs (AMD EPYC).", "RPBE single point on a slab in our DFT code, with a search for lower electronic states, 2 runs (96 to 99 atoms): 22 to 85 s each on 16 vCPUs (AMD EPYC, Intel Xeon).", "searches for saddles and their ends with a learned potential, and not DFT (99 atoms): 17 s on one shared H100.", "rev-vdW-DF2 force constants of an adsorbate by finite differences in our DFT code (99 atoms): 638 s on 16 vCPUs (Intel Xeon)."]}